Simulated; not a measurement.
{"formula": "V2O3F3", "space_group": "P1", "property": "electric field gradients and quadrupole couplings", "method": {"name": "r²SCAN+U (U = 1 eV on V)", "program": "dft", "known_error": "In our tests on 74 crystals, none a known magnet or with a U, 83 quadrupole couplings lay typically 10% from the measured ones, but small ones can be far off, and in four salts with nearly degenerate d orbitals Fe's Mössbauer splittings were mostly 1.6 to 3 times too large."}, "notes": ["The gradients are for atoms at rest. Vzz is the tensor's principal value of largest size. A coupling is the size of eQVzz/h, for the isotope's tabulated quadrupole moment Q (Stone, IAEA, INDC(NDS)-0833, 2021). A site's number counts its element's sites in the structure's order.", "The gradients are those of the magnetic state, whose order, uneven filling of the orbitals or slight distortion can give a site a gradient or an asymmetry that the structure's symmetry forbids. Where it makes a site's atoms differ, the largest is given. An NQR line leaves out the hyperfine field of that order, which would split it.", "The remaining notes are on the crystal's structure and ground state.", "r²SCAN+U can choose the wrong magnetic order, or give one to a crystal that really has none.", "A U can give moments to a compound with one d electron that really has none, as it does the metal SrVO₃, and VO₂, whose ions really pair."], "caution": "Some of these results are doubtful; see the notes after them.", "values": {"sites": {"V1": {"Vzz_1e21_V_per_m2": -4.29, "asymmetry": 0.22, "Vzz_axis": "at 85° to its shortest bond (to O)", "isotope": "51V", "quadrupole_coupling_size_MHz": 5.39, "highest_NQR_line_MHz": 1.15}, "V2": {"Vzz_1e21_V_per_m2": 6.94, "asymmetry": 0.96, "Vzz_axis": "at 87° to its shortest bond (to O)", "isotope": "51V", "quadrupole_coupling_size_MHz": 8.72, "highest_NQR_line_MHz": 1.69}, "O1": {"Vzz_1e21_V_per_m2": 1.11, "asymmetry": 0.63, "isotope": "17O", "quadrupole_coupling_size_MHz": 0.69, "highest_NQR_line_MHz": 0.194}, "O2": {"Vzz_1e21_V_per_m2": -5.35, "asymmetry": 0.17, "isotope": "17O", "quadrupole_coupling_size_MHz": 3.31, "highest_NQR_line_MHz": 0.987}, "O3": {"Vzz_1e21_V_per_m2": -3.35, "asymmetry": 0.8, "isotope": "17O", "quadrupole_coupling_size_MHz": 2.08, "highest_NQR_line_MHz": 0.567}, "F1": {"Vzz_1e21_V_per_m2": 13.0, "asymmetry": 0.07}, "F2": {"Vzz_1e21_V_per_m2": 12.3, "asymmetry": 0.31}, "F3": {"Vzz_1e21_V_per_m2": 10.7, "asymmetry": 0.22}}}, "structure": {"cell": {"a": 5.11, "b": 5.175, "c": 5.269, "alpha": 60.15, "beta": 88.24, "gamma": 59.7}, "sites": [["V", "1a", 0, 0, 0], ["V", "1a", 0.4961, 0.9881, 0.5217], ["O", "1a", 0.146, 0.0537, 0.2204], ["O", "1a", 0.2335, 0.064, 0.7147], ["O", "1a", 0.7937, 0.9183, 0.7086], ["F", "1a", 0.3146, 0.4781, 0.2035], ["F", "1a", 0.6366, 0.4939, 0.7181], ["F", "1a", 0.7194, 0.8965, 0.2228]], "relaxed_in": "r²SCAN+U (U = 1 eV on V)", "starting_structure": "a calculated one from the Materials Project"}, "ground_state": {"method": "r²SCAN+U", "program": "dft", "energy_above_hull_meV_per_atom": 23, "magnetic_order": "antiferromagnetic"}, "notes_on_the_results": {"notes": ["By Löwdin's projections, V1's d orbitals hold 3.14 electrons, and dxy + dx²−y² − (dxz + dyz)/2 − dz² is −0.18, with z along the axis of Vzz; V2's d orbitals hold 3.12 electrons, and dxy + dx²−y² − (dxz + dyz)/2 − dz² is +0.25, with z along the axis of Vzz. These counts move charge from anions to cations, so they compare only between sites with like neighbours, and to about 0.03 electron. A positive imbalance makes Vzz more positive, but uneven p orbitals, which aren't counted, often outweigh it.", "Where the asymmetry is near 1, Vzz's sign and axis say little.", "The remaining notes are on the crystal's structure and ground state.", "Another structure of this formula, one from the Materials Project in space group P1 too but with its atoms arranged differently, lies 11 meV per atom below the crystal.", "The electrons with a U may settle in several states, and this is the lowest that a search found in this cell."]}, "run_times": {"this_property": ["r²SCAN+U single point with electric field gradients (16 atoms, 192 k-points, spin-polarised): 29 s on 16 vCPUs (Intel Xeon).", "r²SCAN+U single point (16 atoms, 192 k-points, spin-polarised): 75 s on 16 vCPUs (Intel Xeon).", "Together these used 28 vCPU-minutes."]}}